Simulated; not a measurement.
{"formula": "YbSbI6", "space_group": "C2", "property": "magnetic ground state among collinear orders", "method": {"name": "r²SCAN+rVV10", "program": "dft", "known_error": "On compounds of Ce, Yb and the actinides in our tests, it told rightly whether a magnet has a net moment or is an antiferromagnet in 29 of 41, and gave moments to 30 of 43 that have no magnetic order. Its competing phases and elements may have used any of our builds. Put on one zero, their energies agreed within 0.13 meV per atom in nine of ten, but about one magnetic run in fifty ended in another state."}, "notes": ["The moments are spins alone, and a site's is that within a sphere whose radius is about 0.4 of its atom's shortest bond.", "The values with spin–orbit coupling rest on a further run, with no atom moved and the spins started along c. All the others leave it out.", "r²SCAN binds trivalent Yb too weakly, by about 0.6 eV for each Yb atom beyond its usual error, and divalent YbCl₂ by 0.4, in our tests against measurement. It also puts Yb's filled 4f levels too high, which narrows the gap of a compound of divalent Yb or closes it.", "r²SCAN+rVV10 can give a metal moments that are too large, or that the real one lacks, and can choose the wrong order."], "caution": "Some of these results are doubtful; see the notes after them.", "values": {"magnetic_order": "antiferromagnetic", "kind_of_order_is_decided_in_this_method": false, "net_moment_μB_per_formula_unit": 0.0, "site_moments_μB": {"Yb": [0.6, -0.6]}, "with_spin_orbit": {"sizes_of_spin_moments_μB": {"Yb": 0.51}}, "without_it_on_the_same_k_points": {"sizes_of_spin_moments_μB": {"Yb": 0.6}}, "list_of_orders": [{"order": "spins opposed in half of the Yb–Yb pairs at 7.34 Å, none at 7.41 Å and all at 7.44 Å", "energy_meV_per_magnetic_atom": -0.7}, {"order": "the ground state's order (spins opposed in none of the Yb–Yb pairs at 7.34 Å, none at 7.41 Å and all at 7.44 Å)", "energy_meV_per_magnetic_atom": -0.5}, {"order": "spins opposed in all of the Yb–Yb pairs at 7.34 Å, none at 7.41 Å and all at 7.44 Å", "energy_meV_per_magnetic_atom": -0.2}, {"order": "spins opposed in all of the Yb–Yb pairs at 7.34 Å, all at 7.41 Å and half at 7.44 Å", "energy_meV_per_magnetic_atom": -0.1}, {"order": "parallel spins", "energy_meV_per_magnetic_atom": 0}]}, "structure": {"cell": {"a": 7.411, "b": 12.908, "c": 7.34, "beta": 110.04}, "sites": [["Yb", "2a", 0, 0, 0], ["Sb", "2a", 0, 0.3324, 0], ["I", "4c", 0.2453, 0.1671, 0.2557], ["I", "4c", 0.2469, 0.3347, 0.7501], ["I", "4c", 0.2459, 0.9958, 0.7467]], "relaxed_in": "r²SCAN+rVV10", "starting_structure": "a guess, made by putting other elements into another crystal's structure, and relaxing or resizing it with learned potentials"}, "ground_state": {"method": "r²SCAN+rVV10", "program": "dft", "energy_above_hull_meV_per_atom": 1}, "notes_on_the_results": {"notes": ["By their coarse meshes of k-points, the list's energies can be several meV off.", "The magnetic order is undecided, since the lowest states are too close to rank with confidence. One of them has a net moment of 0.8 μB per formula unit, and the values are for another. Spins are parallel out to 7.41 Å, and opposed in all of the Yb–Yb pairs at 7.44 Å and in none at 8.46 Å. The spins form alternating (010) layers, 6.5 Å apart. With its spins parallel, the net moment is 0.84 μB per formula unit, which counts the spin outside the spheres too.", "This is the lowest state found from eight collinear starts. The list's distances and energies, per Yb, are from rougher runs with fewer k-points, on the structure relaxed from parallel spins. With the full k-points, and relaxed only where that promised a gain, this state lies 1.2 meV per Yb below parallel spins. Relaxing this order promised next to no gain, so its structure is the one to which the parallel start relaxed. The order that is lowest in the list ends 0.5 meV per Yb above this one. The list leaves out further states, from +2.9 up.", "With an open 4f shell on Yb, the crystal may really have a gap: in our tests r²SCAN left none in NaYbS₂, to which HSE06 gave 2.2 eV.", "Spin–orbit coupling takes the ground state's density of states at the Fermi level from 0.88 to 1.05 per eV per atom. So large a change may come from a sharp peak, and is then unreliable."]}}